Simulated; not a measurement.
{"material": "ZrN on AlGaN₂(000-1)", "family": "contacts to nitride semiconductors", "design": {"semiconductor": "AlGaN2", "face": "(000-1)", "contact": "ZrN"}, "name": "ZrN on AlGaN₂(000-1)", "semiconductor": "AlGaN2", "semiconductor_face": "(000-1)", "contact": "ZrN", "contact_structure": "rock salt", "contact_space_group": "Fm-3m", "spin": "none, so any magnetic order is left out", "terminating_element": null, "segregated_element": null, "method": "Periodic cells of alternating semiconductor and contact, each with two interfaces and its own orientation of the contact, which takes the strain. The learned potential PET-MAD chose each cell's endings and arrangement. Our DFT code then relaxed all but the semiconductor's middle in r²SCAN (PAW, 480 eV). A barrier joins r²SCAN's Fermi level to the bulk's HSE06 band edges through the electrostatic potential in that middle, with spin–orbit coupling in the valence edge. It is the named face's, and the interface energy is the mean of that face's and the opposite one's. The interface energy is against the bulk semiconductor and the strained contact, whose strain energy is the learned potential's, at the chemical potentials given, which are in the middle of any range that is left free, and against the pure element for any added atoms. That with no reservoir has each cell at the potentials that favour it least, of those that the two crystals allow with the difference between the two mixed elements held as given. A relaxation has settled once its forces are under 0.12 eV/Å and the next step promises under 0.03 eV, or once they are under 0.35 eV/Å and two steps have gained under 0.03 eV.", "check_against_measurements": {"summary": "This method failed its comparison with measurements on such contacts. Against published electron barriers of 13 contacts on GaN and AlN, it was 1.16 eV off (root mean square), though studies of n-type and p-type layers differ by more than that among themselves. Within one study, the difference between two contacts was 1.00 eV off, which is worse than the 0.42 eV of predicting none. AlGaN₂, BN, most compounds and interface energies are unchecked. That comparison came before the search was made to favour stoichiometric faces, and a rerun of most of its cases was still worse than predicting none. The calculated gaps of GaN and AlN are 3.15 and 5.61 eV, against a measured 3.43 (Liu et al., MRS Proceedings) and 6.02 (Physical Review B 82, 075208, 2010). So these values are this method's, and aren't known to be a real contact's.", "properties": {}}, "notes": ["across this face the ordered alloy is a stack of pure planes, and each face is tried with only three of its four endings, so which parent compound's layer the contact meets, and a surplus of up to a plane, needn't be a preference", "on this polar face the barrier is rough, as the potential's slope in the semiconductor's middle is followed in a straight line to the face", "every interface is clean and at 0 K; the search lets the outer 3 to 4 Å of each crystal mix, which for a reactive metal can take up most or all of the contact, as that may be only 11 Å thick", "the search is short and can miss the lowest arrangement, and the barriers have no image lowering or band bending", "the k-mesh is shifted to leave out the zone's centre, so states at a band's very edge aren't sampled; a negative barrier means that the Fermi level lies in the band, and its size is rough", "VASP supplied the band edges' small steps from the k-mesh to the true extrema, and the spin–orbit shift", "the two mixed elements' chemical potentials differ as the energies of formation of AlN and GaN do, or as nearly as the contact allows", "AlGaN₂ is an ordered crystal, which stands for the alloy with equal parts", "the search could add or remove outer atoms, so the element that meets the contact needn't be the one that usually ends this face"], "electron_barrier_eV": 2.32, "hole_barrier_eV": 1.86, "hse06_band_gap_eV": 4.18, "interface_energy_J_per_m2": 0.8, "interface_energy_with_no_reservoir_J_per_m2": 1.2, "values_are": "means over the cells", "cells_without_a_result": 0, "barrier_standard_error_eV": 0.19, "barrier_standard_error_is": "from the 0.27 eV by which such a contact's cells usually scatter", "chemical_potentials_against_the_elements_eV": {"Al": -2.6, "Ga": -0.65, "N": -0.65, "Zr": -3.24}, "cells": [{"contact_face": "(111)", "contact_strains_percent": [-3.0, -3.0], "area_angstrom2": 25.7, "formula": "Al15Ga12N42Zr13", "electron_barrier_eV": 2.31, "hole_barrier_eV": 1.87, "interface_energy_J_per_m2": 0.76, "rough_electron_barrier_at_the_opposite_face_eV": 1.97, "k_mesh": [6, 6, 1], "largest_force_eV_per_angstrom": 0.103, "relaxation_settled": true, "thickest_mixed_layer_angstrom": 0.0, "contact_atoms": 28, "contact_atoms_over_3.6_angstrom_from_the_semiconductors": 18, "structure_from_the_learned_potential": {"lattice_angstrom": [[4.718, 2.724, 0.0], [-4.718, 2.724, 0.0], [-1.573, -0.906, 36.362]], "species": ["N", "N", "N", "Zr", "Zr", "Zr", "N", "N", "N", "Al", "Al", "Al", "N", "N", "N", "Ga", "Ga", "Ga", "N", "N", "N", "Al", "Al", "Al", "N", "N", "N", "Ga", "Ga", "Ga", "N", "N", "N", "Al", "Al", "Al", "N", "N", "N", "Ga", "Ga", "Ga", "N", "N", "N", "Al", "Al", "Al", "N", "N", "N", "Ga", "Ga", "Ga", "N", "N", "N", "Al", "Al", "Al", "N", "N", "N", "Zr", "N", "N", "N", "Zr", "Zr", "Zr", "N", "N", "N", "Zr", "Zr", "Zr", "N", "N", "N", "Zr", "Zr", "Zr"], "cartesian_positions_angstrom": [[1.574, 0.906, -14.874], [-1.571, 0.906, -14.874], [0.001, 3.63, -14.874], [-3.142, 1.815, -13.459], [3.149, 1.815, -13.459], [0.003, 1.815, -13.459], [-1.57, 2.721, -12.368], [1.576, 2.721, -12.368], [0.003, -0.003, -12.368], [-1.572, 2.722, -10.462], [1.574, 2.722, -10.462], [0.001, -0.002, -10.462], [1.573, 0.905, -9.904], [-1.573, 0.905, -9.904], [0.0, 3.629, -9.904], [1.573, 0.907, -7.932], [-1.572, 0.907, -7.932], [0.0, 3.631, -7.932], [-1.573, 2.723, -7.279], [1.572, 2.723, -7.279], [-0.0, -0.001, -7.279], [-1.572, 2.723, -5.379], [0.001, -0.001, -5.379], [1.574, 2.723, -5.379], [-3.145, 3.631, -4.81], [-1.573, 0.907, -4.81], [0.0, 3.631, -4.81], [-3.145, 3.632, -2.846], [-1.573, 0.908, -2.846], [0.0, 3.632, -2.846], [-1.573, 2.724, -2.178], [0.0, 0.0, -2.178], [1.573, 2.724, -2.178], [-1.573, 2.724, -0.286], [0.0, 0.0, -0.286], [1.573, 2.724, -0.286], [-3.145, 3.632, 0.286], [-1.573, 0.908, 0.286], [0.0, 3.632, 0.286], [-3.145, 3.632, 2.252], [-1.573, 0.908, 2.252], [0.0, 3.632, 2.252], [-1.573, 2.724, 2.919], [0.0, 0.0, 2.919], [1.573, 2.724, 2.919], [-1.572, 2.725, 4.812], [0.001, -0.001, 4.812], [1.575, 2.725, 4.813], [-3.148, 3.634, 5.389], [-1.57, 0.909, 5.389], [0.0, 3.629, 5.389], [1.562, 0.915, 7.347], [-1.562, 0.915, 7.347], [0.0, 3.621, 7.347], [1.591, 2.736, 8.014], [-1.591, 2.736, 8.014], [0.0, 5.429, 8.014], [1.666, 2.778, 9.894], [-1.664, 2.778, 9.894], [0.001, 5.344, 9.895], [1.482, 0.963, 10.517], [-1.481, 0.962, 10.519], [0.001, 3.528, 10.519], [0.003, 1.821, 11.955], [-1.472, 2.668, 13.493], [0.002, 0.118, 13.494], [1.473, 2.667, 13.494], [3.101, 3.608, 14.557], [0.0, 3.685, 14.562], [-3.102, 3.608, 14.562], [3.147, 1.816, 16.01], [0.003, 1.816, 16.02], [-3.143, 1.816, 16.01], [-1.568, 2.722, 17.409], [0.001, 0.005, 17.41], [1.569, 2.722, 17.41], [-1.57, 0.908, 18.739], [0.002, 3.63, 18.739], [1.575, 0.907, 18.739], [3.146, 1.815, 20.083], [0.001, 1.815, 20.083], [-3.145, 1.815, 20.083]]}, "structure_relaxed_in_r2scan": {"lattice_angstrom": [[4.718, 2.724, 0.0], [-4.718, 2.724, 0.0], [-1.573, -0.9, 36.285]], "species": ["N", "N", "N", "Zr", "Zr", "Zr", "N", "N", "N", "Al", "Al", "Al", "N", "N", "N", "Ga", "Ga", "Ga", "N", "N", "N", "Al", "Al", "Al", "N", "N", "N", "Ga", "Ga", "Ga", "N", "N", "N", "Al", "Al", "Al", "N", "N", "N", "Ga", "Ga", "Ga", "N", "N", "N", "Al", "Al", "Al", "N", "N", "N", "Ga", "Ga", "Ga", "N", "N", "N", "Al", "Al", "Al", "N", "N", "N", "Zr", "N", "N", "N", "Zr", "Zr", "Zr", "N", "N", "N", "Zr", "Zr", "Zr", "N", "N", "N", "Zr", "Zr", "Zr"], "cartesian_positions_angstrom": [[1.573, 0.904, -14.84], [-1.573, 0.903, -14.839], [0.001, 3.627, -14.839], [-3.145, 1.813, -13.446], [3.146, 1.812, -13.444], [-0.0, 1.812, -13.444], [-1.572, 2.722, -12.352], [1.573, 2.722, -12.354], [0.0, -0.002, -12.352], [-1.572, 2.725, -10.463], [1.573, 2.725, -10.464], [0.001, 0.001, -10.463], [1.573, 0.909, -9.895], [-1.572, 0.909, -9.895], [0.001, 3.633, -9.895], [1.573, 0.909, -7.932], [-1.572, 0.908, -7.932], [0.001, 3.632, -7.932], [-1.572, 2.724, -7.274], [1.573, 2.724, -7.274], [0.001, 0.0, -7.274], [-1.573, 2.724, -5.378], [0.0, 0.0, -5.378], [1.573, 2.724, -5.378], [-3.145, 3.632, -4.81], [-1.572, 0.908, -4.81], [0.0, 3.632, -4.81], [-3.145, 3.632, -2.846], [-1.573, 0.908, -2.846], [0.0, 3.632, -2.846], [-1.573, 2.724, -2.178], [0.0, 0.0, -2.178], [1.573, 2.724, -2.178], [-1.573, 2.724, -0.286], [0.0, 0.0, -0.286], [1.573, 2.724, -0.286], [-3.145, 3.632, 0.286], [-1.573, 0.908, 0.286], [0.0, 3.632, 0.286], [-3.145, 3.632, 2.252], [-1.573, 0.908, 2.252], [0.0, 3.632, 2.252], [-1.573, 2.724, 2.919], [0.0, 0.0, 2.919], [1.573, 2.724, 2.919], [-1.574, 2.725, 4.813], [-0.0, -0.001, 4.813], [1.574, 2.724, 4.813], [-3.149, 3.634, 5.387], [-1.57, 0.91, 5.387], [0.0, 3.628, 5.387], [1.562, 0.914, 7.351], [-1.561, 0.914, 7.351], [0.0, 3.619, 7.351], [1.591, 2.734, 8.007], [-1.59, 2.734, 8.007], [0.0, 5.427, 8.008], [1.661, 2.774, 9.903], [-1.66, 2.774, 9.903], [0.0, 5.347, 9.904], [1.486, 0.958, 10.514], [-1.486, 0.958, 10.514], [0.0, 3.531, 10.514], [0.001, 1.818, 11.974], [-1.469, 2.663, 13.492], [0.0, 0.12, 13.491], [1.469, 2.663, 13.492], [3.106, 3.61, 14.564], [-0.0, 3.68, 14.565], [-3.107, 3.61, 14.566], [3.145, 1.816, 15.993], [0.0, 1.816, 16.016], [-3.144, 1.816, 15.993], [-1.572, 2.719, 17.379], [0.0, -0.001, 17.381], [1.572, 2.719, 17.379], [-1.574, 0.91, 18.707], [0.0, 3.634, 18.711], [1.575, 0.91, 18.707], [3.144, 1.825, 20.053], [0.0, 1.819, 20.046], [-3.144, 1.825, 20.053]]}}, {"contact_face": "(111)", "contact_strains_percent": [-3.0, -3.0], "area_angstrom2": 25.7, "formula": "Al15Ga12N42Zr13", "electron_barrier_eV": 2.34, "hole_barrier_eV": 1.85, "interface_energy_J_per_m2": 0.83, "rough_electron_barrier_at_the_opposite_face_eV": 1.82, "k_mesh": [6, 6, 1], "largest_force_eV_per_angstrom": 0.027, "relaxation_settled": true, "thickest_mixed_layer_angstrom": 0.0, "contact_atoms": 28, "contact_atoms_over_3.6_angstrom_from_the_semiconductors": 18, "structure_from_the_learned_potential": {"lattice_angstrom": [[4.718, 2.724, 0.0], [-4.718, 2.724, 0.0], [1.56, -0.907, 36.453]], "species": ["N", "N", "N", "Zr", "Zr", "Zr", "N", "N", "N", "Al", "Al", "Al", "N", "N", "N", "Ga", "Ga", "Ga", "N", "N", "N", "Al", "Al", "Al", "N", "N", "N", "Ga", "Ga", "Ga", "N", "N", "N", "Al", "Al", "Al", "N", "N", "N", "Ga", "Ga", "Ga", "N", "N", "N", "Al", "Al", "Al", "N", "N", "N", "Ga", "Ga", "Ga", "N", "N", "N", "Al", "Al", "Al", "N", "N", "N", "Zr", "N", "N", "N", "Zr", "Zr", "Zr", "N", "N", "N", "Zr", "Zr", "Zr", "N", "N", "N", "Zr", "Zr", "Zr"], "cartesian_positions_angstrom": [[0.003, 1.815, -14.861], [3.148, 1.815, -14.861], [-3.142, 1.815, -14.861], [-1.572, 0.908, -13.446], [0.0, 3.632, -13.446], [1.573, 0.908, -13.446], [0.002, -0.001, -12.359], [1.574, 2.723, -12.359], [-1.571, 2.723, -12.359], [1.574, 2.722, -10.46], [0.001, -0.003, -10.46], [-1.572, 2.722, -10.46], [1.573, 0.905, -9.906], [-1.572, 0.905, -9.906], [0.0, 3.629, -9.906], [-1.572, 0.907, -7.93], [1.573, 0.907, -7.93], [0.001, 3.63, -7.93], [0.0, -0.002, -7.28], [1.573, 2.723, -7.28], [-1.573, 2.723, -7.28], [-1.572, 2.723, -5.378], [0.001, -0.001, -5.378], [1.574, 2.723, -5.378], [-3.145, 3.631, -4.812], [-1.572, 0.907, -4.812], [0.0, 3.63, -4.812], [-3.145, 3.632, -2.846], [-1.573, 0.908, -2.846], [0.0, 3.632, -2.846], [-1.573, 2.724, -2.178], [0.0, 0.0, -2.178], [1.573, 2.724, -2.178], [-1.573, 2.724, -0.286], [0.0, 0.0, -0.286], [1.573, 2.724, -0.286], [-3.145, 3.632, 0.286], [-1.573, 0.908, 0.286], [0.0, 3.632, 0.286], [-3.145, 3.632, 2.252], [-1.573, 0.908, 2.252], [0.0, 3.632, 2.252], [-1.573, 2.724, 2.919], [0.0, 0.0, 2.919], [1.573, 2.724, 2.919], [-1.57, 2.725, 4.812], [0.0, 0.001, 4.813], [1.574, 2.723, 4.812], [-3.145, 3.628, 5.388], [-1.575, 0.91, 5.388], [0.003, 3.634, 5.388], [-1.584, 0.916, 7.347], [-3.145, 3.62, 7.347], [0.012, 3.64, 7.347], [-0.02, 0.013, 8.012], [1.573, 2.702, 8.012], [-1.553, 2.737, 8.013], [-0.085, 0.051, 9.894], [1.573, 2.627, 9.896], [-1.486, 2.775, 9.897], [0.1, 3.692, 10.515], [-1.672, 0.968, 10.515], [-3.145, 3.518, 10.516], [-3.146, 1.82, 12.013], [0.1, 3.697, 13.59], [3.029, 3.699, 13.589], [-3.152, 3.51, 13.591], [1.564, 2.677, 14.659], [4.667, 2.751, 14.659], [-1.538, 2.751, 14.665], [3.138, 1.818, 16.111], [1.565, 4.542, 16.12], [-0.008, 1.818, 16.111], [-0.006, 3.636, 17.512], [3.131, 3.636, 17.512], [1.562, 0.905, 17.512], [1.564, 2.725, 18.84], [4.71, 2.724, 18.84], [-1.582, 2.724, 18.84], [3.135, 1.816, 20.186], [1.562, 4.54, 20.186], [-0.01, 1.816, 20.186]]}, "structure_relaxed_in_r2scan": {"lattice_angstrom": [[4.718, 2.724, 0.0], [-4.718, 2.724, 0.0], [1.567, -0.914, 36.352]], "species": ["N", "N", "N", "Zr", "Zr", "Zr", "N", "N", "N", "Al", "Al", "Al", "N", "N", "N", "Ga", "Ga", "Ga", "N", "N", "N", "Al", "Al", "Al", "N", "N", "N", "Ga", "Ga", "Ga", "N", "N", "N", "Al", "Al", "Al", "N", "N", "N", "Ga", "Ga", "Ga", "N", "N", "N", "Al", "Al", "Al", "N", "N", "N", "Ga", "Ga", "Ga", "N", "N", "N", "Al", "Al", "Al", "N", "N", "N", "Zr", "N", "N", "N", "Zr", "Zr", "Zr", "N", "N", "N", "Zr", "Zr", "Zr", "N", "N", "N", "Zr", "Zr", "Zr"], "cartesian_positions_angstrom": [[0.0, 1.821, -14.827], [3.145, 1.822, -14.826], [-3.144, 1.822, -14.826], [-1.573, 0.914, -13.43], [0.0, 3.638, -13.434], [1.573, 0.914, -13.43], [0.0, 0.004, -12.351], [1.573, 2.727, -12.349], [-1.572, 2.727, -12.349], [1.573, 2.724, -10.468], [0.0, -0.0, -10.468], [-1.572, 2.724, -10.468], [1.573, 0.908, -9.899], [-1.572, 0.908, -9.899], [0.0, 3.632, -9.899], [-1.572, 0.907, -7.934], [1.573, 0.907, -7.934], [0.0, 3.632, -7.934], [0.0, -0.0, -7.275], [1.573, 2.723, -7.276], [-1.572, 2.723, -7.276], [-1.573, 2.724, -5.38], [0.0, -0.0, -5.38], [1.573, 2.724, -5.38], [-3.145, 3.632, -4.809], [-1.573, 0.908, -4.809], [0.0, 3.632, -4.809], [-3.145, 3.632, -2.846], [-1.573, 0.908, -2.846], [0.0, 3.632, -2.846], [-1.573, 2.724, -2.178], [0.0, 0.0, -2.178], [1.573, 2.724, -2.178], [-1.573, 2.724, -0.286], [0.0, 0.0, -0.286], [1.573, 2.724, -0.286], [-3.145, 3.632, 0.286], [-1.573, 0.908, 0.286], [0.0, 3.632, 0.286], [-3.145, 3.632, 2.252], [-1.573, 0.908, 2.252], [0.0, 3.632, 2.252], [-1.573, 2.724, 2.919], [0.0, 0.0, 2.919], [1.573, 2.724, 2.919], [-1.572, 2.725, 4.814], [-0.002, 0.001, 4.814], [1.572, 2.722, 4.814], [-3.146, 3.628, 5.385], [-1.577, 0.91, 5.384], [0.003, 3.634, 5.384], [-1.584, 0.914, 7.349], [-3.146, 3.62, 7.349], [0.01, 3.638, 7.349], [-0.019, 0.01, 8.003], [1.572, 2.703, 8.004], [-1.556, 2.734, 8.003], [-0.084, 0.048, 9.898], [1.572, 2.629, 9.899], [-1.49, 2.772, 9.898], [0.094, 3.687, 10.506], [-1.669, 0.963, 10.506], [-3.146, 3.522, 10.505], [-3.148, 1.819, 12.016], [0.105, 3.7, 13.567], [3.03, 3.7, 13.567], [-3.15, 3.509, 13.565], [1.568, 2.684, 14.644], [4.679, 2.747, 14.645], [-1.543, 2.747, 14.646], [3.141, 1.82, 16.072], [1.567, 4.544, 16.096], [-0.006, 1.82, 16.072], [-0.006, 3.642, 17.458], [3.14, 3.642, 17.458], [1.567, 0.914, 17.459], [1.567, 2.725, 18.79], [4.711, 2.725, 18.786], [-1.576, 2.725, 18.786], [3.142, 1.808, 20.133], [1.567, 4.54, 20.124], [-0.007, 1.807, 20.133]]}}], "notes_on_the_results": {"notes": ["the search could add or remove atoms at the chemical potentials given, as if from a reservoir, and the interface energy includes what that gained; had the two crystals been their only source, with pure elements left over or the alloy's proportions shifted, the same cells would give 1.20 J/m², or less if those elements reacted in turn"]}, "run_times": ["structure search with the learned potential PET-MAD, 3 runs (82 to 192 atoms): 314 to 718 s each on 16 vCPUs (AMD EPYC).", "r²SCAN relaxation in our DFT code, 2 runs (82 atoms): 123 to 152 s each on 16 vCPUs (Intel Xeon).", "r²SCAN single point in our DFT code (82 atoms): 256 s on 16 vCPUs (Intel Xeon).", "r²SCAN single point in our DFT code (82 atoms): 108 s on 16 vCPUs (Intel Xeon)."]}